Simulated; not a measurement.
{"material": "amorphous P₁₁Se₆₂S₂₇", "nominal_atomic_percent": {"P": 11.0, "S": 27.0, "Se": 62.0}, "how_its_cells_were_made": "A learned potential (a NEP) cooled 6 melts of about 100 atoms (starting temperature 1200 K) at 0.7 K/ps, under 0.3 GPa, and another, PET-MAD, annealed them. VASP, in r²SCAN+rVV10 without spin, then relaxed each glass's atoms and volume at 0 K. The melts were cooled under a load, which was chosen to bring six trial glasses near their measured densities. So fast a quench leaves more disorder than a real glass has, and the composition may really crystallise or unmix.", "cell": "Number 3 of 6. One cell's values scatter about the glass's.", "atoms_in_the_cell": {"P": 10, "S": 27, "Se": 61}, "structure": {"method": "A learned potential's quench, last relaxed in r²SCAN+rVV10 by our DFT code.", "cubic_cell_side_angstrom": 14.248, "positions_angstrom": {"P": [[7.56, 6.88, 8.59], [6.35, 12.02, 13.87], [12.08, 9.88, 5.3], [5.5, 0.45, 11.35], [2.83, 3.61, 6.85], [7.49, 8.33, 3.21], [10.61, 8.71, 2.87], [1.57, 5.27, 4.35], [13.58, 12.02, 9.24], [6.52, 4.76, 11.33]], "S": [[1.34, 4.97, 13.81], [7.19, 7.22, 6.72], [0.25, 11.71, 7.32], [10.63, 1.47, 13.58], [9.96, 3.25, 7.37], [4.14, 9.76, 8.11], [1.11, 1.73, 4.51], [10.91, 6.2, 12.06], [8.2, 3.83, 12.32], [2.06, 0.67, 11.04], [4.17, 12.1, 14.05], [12.17, 10.06, 3.13], [1.05, 8.43, 5.73], [6.48, 1.61, 10.12], [12.62, 13.64, 1.56], [9.37, 14.16, 3.39], [6.06, 0.64, 4.78], [13.41, 7.13, 1.22], [12.23, 10.34, 9.14], [2.11, 12.5, 7.43], [6.91, 10.61, 12.64], [12.2, 10.1, 12.94], [13.64, 2.25, 12.1], [8.9, 9.46, 1.98], [1.29, 11.86, 2.11], [2.12, 5.55, 6.38], [7.2, 12.27, 1.39]], "Se": [[11.32, 7.42, 1.13], [4.97, 4.25, 13.92], [1.74, 7.48, 3.84], [6.28, 12.56, 7.46], [11.03, 1.61, 6.42], [3.37, 10.42, 4.64], [1.11, 11.44, 10.68], [10.11, 8.67, 5.18], [6.81, 14.17, 13.11], [0.09, 7.15, 10.73], [0.59, 2.85, 13.86], [2.83, 2.69, 2.09], [13.73, 2.68, 3.45], [3.66, 1.37, 12.38], [9.99, 4.64, 4.03], [0.11, 10.29, 13.18], [10.53, 2.52, 1.36], [4.5, 8.94, 6.08], [10.72, 12.5, 0.94], [3.98, 0.66, 1.92], [10.29, 11.27, 9.57], [9.31, 5.41, 13.4], [13.86, 5.27, 9.39], [0.98, 13.3, 12.11], [2.75, 8.9, 0.75], [4.56, 12.81, 10.45], [7.48, 6.36, 2.03], [7.09, 4.73, 9.1], [0.81, 8.65, 9.11], [12.75, 13.51, 3.67], [3.16, 5.28, 12.67], [11.29, 12.12, 12.99], [9.79, 7.35, 8.84], [3.19, 8.2, 9.3], [10.22, 8.02, 11.04], [13.15, 7.94, 5.83], [11.53, 2.92, 12.23], [0.04, 0.98, 6.38], [9.15, 0.44, 5.5], [7.98, 11.2, 6.66], [13.57, 4.83, 4.47], [6.3, 8.08, 10.05], [12.73, 13.89, 9.55], [5.57, 8.98, 2.22], [9.84, 12.37, 7.53], [3.29, 4.22, 9.02], [5.74, 1.78, 6.63], [4.1, 14.08, 4.1], [8.58, 1.56, 2.14], [7.65, 4.74, 3.69], [4.93, 3.89, 5.97], [0.54, 9.67, 1.37], [1.84, 0.5, 7.7], [3.44, 10.23, 13.19], [1.21, 3.64, 9.92], [0.44, 11.97, 4.05], [10.38, 5.15, 6.25], [7.04, 6.93, 11.95], [4.41, 4.44, 1.91], [6.51, 11.81, 9.75], [5.17, 11.09, 3.25]]}}, "density": {"method": "The volume that VASP's r²SCAN+rVV10 gave after the learned potential's quench.", "known_error": "It was about 4% under the measured density in 32 chalcogenide glasses and films.", "g_per_cm3": 3.44}, "thermal_conductivity": {"method": "Calculated by the harmonic theory of Allen and Feldman, in r²SCAN+rVV10 without spin, by our plane-wave PAW DFT code. That relaxed the cell's atoms again at its volume, to 0.003 eV/Å, and found its force constants by perturbation theory, at 300 eV and Γ. They were interpolated to 4×4×4 wavevectors, with the long-ranged forces of the Born charges. A mode's diffusivity sums its couplings to the others by the heat flux, and we gave that sum's delta function a Gaussian's standard deviation of 0.45 meV, which is four spacings of the lower half of the modes. The modes have Bose–Einstein statistics, and the structure is frozen at every temperature. Anharmonicity, the long free paths of sound waves, any electrons' heat and a film's interfaces are left out.", "known_error": "It usually reads low, and it failed its check on changes. For about 35 chalcogenide glasses and films at room temperature, it gave a median of about 0.75 of the measured value, and 0.6 to 1.15 for eight in ten. Most bulk selenides read about 0.7, as did Ge₂Sb₂Te₅, the best-measured film, while one laboratory's films and two Te-rich glasses mostly read high. It followed the changes among bulk Ge–Ga–Se glasses, but among like tellurides it did worse than assuming none. Other temperatures are unchecked, and many such glasses soften or crystallise below 600 K.", "cautions": ["Some of these results are doubtful; see the notes after them."], "at_300_k_w_per_m_k": 0.126, "along_x_y_and_z_at_300_k_w_per_m_k": [0.14, 0.118, 0.121], "by_temperature_w_per_m_k": {"100 K": 0.118, "150 K": 0.123, "200 K": 0.125, "250 K": 0.126, "300 K": 0.126, "400 K": 0.127, "500 K": 0.127, "600 K": 0.127}, "notes_on_the_results": {"cautions": ["In this cell, some interpolated modes away from Γ are imaginary, and are left out."]}}, "dielectric_response": {"method": "Perturbation theory in r²SCAN+rVV10 by our DFT code, on one shifted k-point, with the ions' part from the harmonic modes at Γ. One soft mode can dominate that part in a cell.", "known_error": "These weren't checked against measurements, and defect levels in a quenched cell's gap can inflate them. In 99 chalcogenide cells the electronic constant was a median 6% above that of a method in VASP, and the static one 9%.", "electronic_dielectric_constant": 6.45, "static_dielectric_constant": 8.38, "mean_born_charges_e": {"P": 1.8, "S": -0.65, "Se": -0.01}}, "run_times": ["r²SCAN+rVV10 relaxation, perturbation theory with a field and Allen–Feldman sums in our DFT code (98 atoms): 1,156 s on 16 vCPUs (AMD EPYC)."]}